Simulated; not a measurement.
{"formula": "Hf2ZrNi4Ge4", "space_group": "Immm", "property": "Bader charges", "method": {"name": "r²SCAN, with Bader's analysis of the density", "program": "our DFT code", "known_error": "In our tests on over 100 crystals, our DFT code's and VASP's mean charges of an element differed by 0.01 e in the median, and by about 0.3 e at most, in perchlorates, where our DFT code's match a calculation with all the electrons."}, "notes": ["Sites are numbered by element in the order of the structure's list, and are given only where an element's atoms differ by 0.05 e or more.", "A Bader charge is not an oxidation state: in a salt it's usually smaller, and in an alloy it also counts how the atoms share the space.", "Our own script averages the atoms' charges, and gives any maximum of the density on a bond between two like atoms of a non-metal or metalloid to those atoms.", "Electrons between the atoms, as in an electride, count as an atom's unless the density has a maximum there.", "The values leave out spin–orbit coupling."], "structure": {"cell": {"a": 3.894, "b": 6.496, "c": 12.841}, "sites": [["Hf", "4i", 0, 0, 0.3718], ["Zr", "2b", 0, 0.5, 0.5], ["Ni", "8l", 0, 0.2, 0.1775], ["Ge", "4g", 0, 0.3019, 0], ["Ge", "4j", 0.5, 0, 0.2137]], "relaxed_in": "r²SCAN", "starting_structure": "a calculated one from the Open Quantum Materials Database"}, "values": {"mean_charges_e": {"Hf": 1.66, "Zr": 1.54, "Ni": -0.44, "Ge": -0.78}, "charges_of_unlike_sites_e": {"Ge1": -1.09, "Ge2": -0.46}, "mean_basin_volumes_Å3": {"Hf": 13.4, "Zr": 14.5, "Ni": 12.9, "Ge": 17.4}}, "ground_state": {"method": "r²SCAN", "program": "our DFT code", "energy_above_hull_meV_per_atom": 0, "magnetic_order": "none"}, "run_times": {"this_property": ["Our DFT code, r²SCAN single point with Bader charges (11 atoms, 512 k-points): 56 s on 4 vCPUs (AMD EPYC)."]}}